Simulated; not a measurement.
{"formula": "C14H13BN6ORuS", "space_group": "P-1", "property": "orbital make-up of the electronic states", "method": {"name": "r²SCAN+rVV10, with Löwdin's projections of the states", "program": "our DFT code", "known_error": "In our tests on 61 crystals, our DFT code and VASP agreed within 0.05 eV on a centre and 1 point on a share nine times in ten, but another choice of orbitals often changes a share by 10 to 60% of itself, and typically moves a centre by 0.1 eV, or by 0.3 for an early metal's d and 0.7 for a metal's p."}, "notes": ["Our DFT code projects the states on free atoms' orbitals, made orthogonal by Löwdin's method, and our own script averages over energy, so counts and shares are approximate.", "A shell's centre is the mean energy of the middle 80% of its filled states, over all its element's atoms, and its marks are the means around their 10% and 90% points. Its count includes its share of the bonds, so a formally empty shell has one too.", "Energies are from the valence-band top, and states are counted down to −12 eV. A shell may have gaps between its marks, so its centre is a mean and needn't be a level. Weight in a distant band can pull a mark far out, and the centre too.", "The shares of the highest filled and the lowest empty state are means over any states that are degenerate with them. Those within 0.3 eV can differ, since a flatter band nearby can outweigh that state.", "The rest of the states lies in shells that aren't named, such as most elements' outer s, or in no orbital, as between the atoms. Most metals' empty p shells aren't projected on, so their neighbours' counts and shares take in part of that weight.", "The remaining notes are on the crystal's structure and ground state.", "In a crystal of molecules, the gap in r²SCAN+rVV10 was typically 35 to 45% narrower than by G₀W₀ in our tests."], "caution": "Some of these results are doubtful; see the notes after them.", "values": {"filled_shells": {"Ru 4d": {"electrons_per_atom": 6.9, "centre_eV": -2.43, "lower_mark_eV": -7.0, "upper_mark_eV": -0.3}, "B 2p": {"electrons_per_atom": 1.8, "centre_eV": -5.88, "lower_mark_eV": -10.0, "upper_mark_eV": -3.7}, "C 2p": {"electrons_per_atom": 2.8, "centre_eV": -5.38, "lower_mark_eV": -10.0, "upper_mark_eV": -1.6}, "O 2p": {"electrons_per_atom": 4.5, "centre_eV": -6.59, "lower_mark_eV": -9.5, "upper_mark_eV": -3.1}, "N 2p": {"electrons_per_atom": 3.3, "centre_eV": -6.02, "lower_mark_eV": -11.0, "upper_mark_eV": -1.9}, "H 1s": {"electrons_per_atom": 0.7, "centre_eV": -7.09, "lower_mark_eV": -10.6, "upper_mark_eV": -4.4}, "S 3p": {"electrons_per_atom": 3.7, "centre_eV": -4.48, "lower_mark_eV": -8.6, "upper_mark_eV": -1.7}}, "shares_within_0.3_eV_of_the_valence_band_top_percent": {"C 2p": 48, "Ru 4d": 46, "N 2p": 3, "S 3p": 1, "the rest": 1}, "shares_within_0.3_eV_of_the_conduction_band_bottom_percent": {"C 2p": 50, "Ru 4d": 25, "N 2p": 6, "S 3p": 2, "H 1s": 1, "the rest": 15}, "shares_of_the_highest_filled_state_percent": {"Ru 4d": 48, "C 2p": 47, "N 2p": 3, "the rest": 1}, "shares_of_the_lowest_empty_state_percent": {"C 2p": 53, "Ru 4d": 22, "N 2p": 6, "S 3p": 3, "H 1s": 1, "the rest": 14}}, "structure": {"cell": {"a": 8.823, "b": 9.555, "c": 10.069, "alpha": 74.07, "beta": 77.86, "gamma": 78.75}, "sites": [["Ru", "2i", 0.1658, 0.3078, 0.0909], ["B", "2i", 0.3675, 0.1031, 0.3216], ["C", "2i", 0.0212, 0.0165, 0.2384], ["C", "2i", 0.0502, 0.8879, 0.3423], ["C", "2i", 0.0683, 0.6278, 0.8531], ["C", "2i", 0.1382, 0.2667, 0.9321], ["C", "2i", 0.154, 0.656, 0.7209], ["C", "2i", 0.1609, 0.4671, 0.3361], ["C", "2i", 0.1842, 0.9024, 0.3853], ["C", "2i", 0.2173, 0.4357, 0.4625], ["C", "2i", 0.3032, 0.2964, 0.474], ["C", "2i", 0.3205, 0.6161, 0.7117], ["C", "2i", 0.3405, 0.8802, 1.0046], ["C", "2i", 0.3674, 0.5553, 0.8376], ["C", "2i", 0.3799, 0.9274, 0.8608], ["C", "2i", 0.4754, 0.7904, 0.0471], ["O", "2i", 0.1253, 0.2415, 0.829], ["N", "2i", 0.1309, 0.1018, 0.2203], ["N", "2i", 0.2096, 0.3541, 0.276], ["N", "2i", 0.2305, 0.0312, 0.3108], ["N", "2i", 0.2976, 0.2499, 0.3608], ["N", "2i", 0.4119, 0.2173, 0.0636], ["N", "2i", 0.4716, 0.1325, 0.1776], ["H", "2i", 0.017, 0.2021, 0.62], ["H", "2i", 0.0705, 0.9475, 0.8245], ["H", "2i", 0.0875, 0.5632, 0.2864], ["H", "2i", 0.0973, 0.7082, 0.6306], ["H", "2i", 0.1963, 0.5025, 0.5367], ["H", "2i", 0.2499, 0.8322, 0.4637], ["H", "2i", 0.2304, 0.9058, 0.0695], ["H", "2i", 0.3145, 0.9997, 0.783], ["H", "2i", 0.3667, 0.2269, 0.5546], ["H", "2i", 0.4028, 0.6332, 0.6143], ["H", "2i", 0.4402, 0.0236, 0.4086], ["H", "2i", 0.4845, 0.5193, 0.8615], ["H", "2i", 0.497, 0.7314, 0.1508], ["S", "2i", 0.2041, 0.5513, 0.9692]], "relaxed_in": "r²SCAN+rVV10", "starting_structure": "a measured one from the Crystallography Open Database"}, "ground_state": {"method": "r²SCAN+rVV10", "program": "our DFT code", "energy_above_hull_meV_per_atom": 294, "magnetic_order": "none"}, "notes_on_the_results": {"notes": ["What a shell has below the lowest energy that is counted, as in the 2s bands of N, O and F, is left out, so its count can be short. That limit may run through a band here, so the marks and centres of B 2p, N 2p and H 1s may depend on it."]}, "run_times": {"this_property": ["Our DFT code, r²SCAN+rVV10 single point with density of states (74 atoms, 3×3×3 k-mesh, 252-point k-mesh for the density of states): 5.0 min on 16 vCPUs (Intel Xeon)."]}}